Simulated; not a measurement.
{"formula": "LiTlPb2I6", "space_group": "R3", "property": "electric field gradients and quadrupole couplings", "method": {"name": "r²SCAN+rVV10", "program": "dft", "known_error": "In our tests on 74 crystals, 83 quadrupole couplings of various elements lay typically 10% from the measured ones, and within 25% four times in five, though small ones can be far off."}, "notes": ["The gradients are for atoms at rest. Vzz is the tensor's principal value of largest size. A coupling is the size of eQVzz/h, for the isotope's tabulated quadrupole moment Q (Stone, IAEA, INDC(NDS)-0833, 2021). A site's number counts its element's sites in the structure's order.", "Spin–orbit coupling is left out, which can move the gradients at and beside Tl, Pb and I. In our tests it moved some heavy elements' by next to nothing, and Bi's in Bi₂Se₃ by over half.", "We haven't compared a gradient at Tl, Pb1 and Pb2 with measurement, so the known error doesn't cover it.", "The remaining notes are on the crystal's structure and ground state.", "Without spin–orbit coupling, the gap in r²SCAN+rVV10 of a halide of Tl or Pb is typically about 10% too narrow.", "With spin–orbit coupling a gap in r²SCAN+rVV10 is usually too narrow, so it needn't be nearer the real one than the gap without."], "caution": "Some of these results are doubtful; see the notes after them.", "values": {"sites": {"Li": {"Vzz_1e21_V_per_m2": 0.0}, "Tl": {"Vzz_1e21_V_per_m2": 1.5, "asymmetry": 0.0}, "Pb1": {"Vzz_1e21_V_per_m2": 0.21, "asymmetry": 0.0}, "Pb2": {"Vzz_1e21_V_per_m2": 1.36, "asymmetry": 0.0}, "I1": {"Vzz_1e21_V_per_m2": 21.5, "asymmetry": 0.93, "Vzz_axis": "at 62° to its shortest bond (to Li)", "isotope": "127I", "quadrupole_coupling_size_MHz": 357, "highest_NQR_line_MHz": 95.5}, "I2": {"Vzz_1e21_V_per_m2": 25.5, "asymmetry": 0.43, "Vzz_axis": "at 86° to its shortest bond (to Li)", "isotope": "127I", "quadrupole_coupling_size_MHz": 424, "highest_NQR_line_MHz": 123}}}, "structure": {"cell": {"a": 7.973, "c": 22.184}, "sites": [["Li", "3a", 0, 0, 0], ["Tl", "3a", 0, 0, 0.4895], ["Pb", "3a", 0, 0, 0.184], ["Pb", "3a", 0, 0, 0.6729], ["I", "9b", 0.0188, 0.3494, 0.5906], ["I", "9b", 0.0458, 0.6893, 0.7492]], "relaxed_in": "r²SCAN+rVV10", "starting_structure": "a calculated one from the Alexandria database"}, "ground_state": {"method": "r²SCAN+rVV10", "program": "dft", "energy_above_hull_meV_per_atom": 49, "magnetic_order": "none"}, "notes_on_the_results": {"notes": ["By Löwdin's projections, I1's p orbital along the axis of Vzz holds 1.66 electrons, and the two across it 1.84 each on average; I2's p orbital along the axis of Vzz holds 1.64 electrons, and the two across it 1.85 each on average. These counts move charge from anions to cations, so they compare only between sites with like neighbours, and to about 0.03 electron. In our tests such counts followed large changes of a gradient, but not always those of about 10%.", "At Li, Vzz is under 0.005 in size, and is counted as zero.", "Where the asymmetry is near 1, Vzz's sign and axis say little."]}, "run_times": {"this_property": ["r²SCAN+rVV10 single point with electric field gradients (10 atoms, 100 k-points): 58 s on 4 vCPUs (Intel Xeon).", "r²SCAN+rVV10 single point (10 atoms, 100 k-points): 51 s on 4 vCPUs (Intel Xeon).", "Together these used 7.3 vCPU-minutes."]}}